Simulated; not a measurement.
{"formula": "Cr21Fe2C6", "space_group": "Fm-3m", "property": "magnetic ground state among collinear orders", "method": {"name": "r²SCAN", "program": "dft", "known_error": "On metals of V to Ni other than oxides and halides in our tests, it told rightly whether a magnet has a net moment or is an antiferromagnet in 82 of 96, made strong magnets' net moments 14% too large on average, and gave moments to 13 of 22 that have no magnetic order. Its competing phases and elements may have used any of our builds. Put on one zero, their energies agreed within 0.13 meV per atom in nine of ten, but about one magnetic run in fifty ended in another state."}, "notes": ["The moments are spins alone, and a site's is that within a sphere whose radius is about 0.4 of its atom's shortest bond.", "A label such as Cr1 counts that element's sites, in the structure's order.", "The polarisation is averaged over about 0.1 eV.", "Moments that are too large can reverse the polarisation's sign, as they do in iron.", "r²SCAN puts the magnetic metals Cr, Fe and Co too low in energy beside many of their compounds, so one that has been made can seem unstable, most of all where that element is among its competing phases.", "In our tests r²SCAN made most magnetic metals' net moments too large, a few by over half. A weak moment can be several times too large, and even a large one may not be real."], "caution": "Some of these results are doubtful; see the notes after them.", "structure": {"cell": {"a": 10.558}, "sites": [["Cr", "4a", 0, 0, 0], ["Cr", "32f", 0.3818, 0.3818, 0.3818], ["Cr", "48h", 0, 0.1696, 0.1696], ["Fe", "8c", 0.25, 0.25, 0.25], ["C", "24e", 0.2755, 0, 0]], "relaxed_in": "r²SCAN", "starting_structure": "a calculated one from the Materials Project"}, "values": {"magnetic_order": "ferrimagnetic", "kind_of_order_is_decided_in_this_method": true, "net_moment_μB_per_formula_unit": 0.12, "magnetisation_T": 0.005, "site_moments_μB": {"Cr1": -1.77, "Cr2": [1.44, -1.31], "Cr3": 0.12, "Fe": [2.81, -2.81]}, "spin_polarisation_at_fermi_level_percent": 36, "list_of_orders": [{"order": "the ground state's order (spins opposed in all of the Cr2–Fe pairs at 2.39 Å, all of the Cr2–Cr2 pairs at 2.50 Å and half of the Cr1–Cr2 pairs at 4.38 Å)", "energy_meV_per_magnetic_atom": -35}, {"order": "spins opposed in all of the Cr2–Fe pairs at 2.39 Å, 1/3 of the Cr2–Cr2 pairs at 2.50 Å and half of the Cr1–Cr2 pairs at 4.38 Å (0.6 to 2.0 μB on Cr)", "energy_meV_per_magnetic_atom": -0.6}, {"order": "parallel spins on Cr1 and Fe with Cr2 opposed (0.7 to 1.8 μB on Cr)", "energy_meV_per_magnetic_atom": 0}]}, "ground_state": {"method": "r²SCAN", "program": "dft", "energy_above_hull_meV_per_atom": 119}, "notes_on_the_results": {"notes": ["By their coarse meshes of k-points, the list's energies can be several meV off.", "Spins are opposed in all of the Cr2–Fe pairs at 2.41 Å and in all of the Cr2–Cr2 pairs at 2.50 Å.", "This is the lowest state found from 87 collinear starts. The list's distances and energies, per magnetic atom, are from rougher runs with fewer k-points, on the structure relaxed from parallel spins. With the two compared states relaxed and with the full k-points, this state lies 45 meV per magnetic atom below the state whose large Cr and Fe spins are parallel. The list leaves out further states, from +0.8 up. The atoms that count as magnetic here are 3/7 of the Cr and all of the Fe."]}}